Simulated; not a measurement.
{"formula": "Sr2TiRuO6", "space_group": "I4/m", "property": "electric field gradients and quadrupole couplings", "method": {"name": "r²SCAN", "program": "dft", "known_error": "In our tests on 74 crystals, none a known magnet or with a U, 83 quadrupole couplings lay typically 10% from the measured ones, but small ones can be far off, and in four salts with nearly degenerate d orbitals Fe's Mössbauer splittings were mostly 1.6 to 3 times too large."}, "notes": ["The gradients are for atoms at rest. Vzz is the tensor's principal value of largest size. A coupling is the size of eQVzz/h, for the isotope's tabulated quadrupole moment Q (Stone, IAEA, INDC(NDS)-0833, 2021). A site's number counts its element's sites in the structure's order.", "The gradients are those of the magnetic state, whose order, uneven filling of the orbitals or slight distortion can give a site a gradient or an asymmetry that the structure's symmetry forbids. Where it makes a site's atoms differ, the largest is given. An NQR line leaves out the hyperfine field of that order, which would split it.", "The remaining notes are on the crystal's structure and ground state.", "Without a U, r²SCAN can turn an insulating oxide or halide with moments into a metal.", "r²SCAN can give a metal moments that are too large, or that the real one lacks, and can choose the wrong order."], "caution": "Some of these results are doubtful; see the notes after them.", "structure": {"cell": {"a": 5.53, "c": 7.845}, "sites": [["Sr", "4d", 0, 0.5, 0.25], ["Ti", "2a", 0, 0, 0], ["Ru", "2b", 0, 0, 0.5], ["O", "4e", 0, 0, 0.2487], ["O", "8h", 0.23, 0.2671, 0]], "relaxed_in": "r²SCAN", "starting_structure": "a calculated one from the Open Quantum Materials Database"}, "values": {"sites": {"Sr": {"Vzz_1e21_V_per_m2": -1.02, "asymmetry": 0.0, "isotope": "87Sr", "quadrupole_coupling_size_MHz": 7.53, "highest_NQR_line_MHz": 1.25}, "Ti": {"Vzz_1e21_V_per_m2": 0.2, "asymmetry": 0.0, "Vzz_axis": "along c (towards a neighbouring O)", "isotope": "49Ti", "quadrupole_coupling_size_MHz": 1.21, "highest_NQR_line_MHz": 0.259}, "Ru": {"Vzz_1e21_V_per_m2": null}, "O1": {"Vzz_1e21_V_per_m2": 6.02, "asymmetry": 0.0, "isotope": "17O", "quadrupole_coupling_size_MHz": 3.73, "highest_NQR_line_MHz": 1.12}, "O2": {"Vzz_1e21_V_per_m2": 6.06, "asymmetry": 0.02, "isotope": "17O", "quadrupole_coupling_size_MHz": 3.75, "highest_NQR_line_MHz": 1.12}}}, "ground_state": {"method": "r²SCAN", "program": "dft", "energy_above_hull_meV_per_atom": 0, "magnetic_order": "ferromagnetic"}, "notes_on_the_results": {"notes": ["In 10²¹ V/m², Vzz comes out as +0.62 (asymmetry 0.00) at Ru. That isn't given as a value, since it changes much with the k-points.", "At Ti, a coarser mesh of k-points changes the gradient by 19%.", "At Sr, O1 and O2, a coarser mesh of k-points may change the gradient by up to a quarter, or by 0.04 × 10²¹ V/m² where it is small.", "The remaining notes are on the crystal's structure and ground state.", "The crystal's relaxation began in space group P4_2/n with 40 atoms in the primitive cell, and ended within 0.03 Å of the higher symmetry of space group I4/m.", "The Ru ions lie on a symmetry axis and, by a rough count from the net moment, may have their d level partly filled, and no run started from a Jahn–Teller distortion that alternates from ion to ion. So r²SCAN could have missed a gap that needs such a distortion, or an order of the orbitals or charges.", "The ground state leaves out spin–orbit coupling, which is strong on Ru, and can change or remove the moments, and with them the order and any gap."]}, "run_times": {"this_property": ["r²SCAN single point with electric field gradients, 2 runs (40 atoms, spin-polarised): 37 s (108 k-points) and 82 s (200 k-points) on 16 vCPUs (AMD EPYC)."]}}